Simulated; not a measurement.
{"formula": "Co3VSe4", "space_group": "R3m", "property": "lattice thermal conductivity", "of": {"temperature_K": 300}, "method": {"name": "harmonic phonons by finite displacements in r²SCAN", "program": "Our DFT code for the forces and phonopy 4.13 for the interpolation, with our own scripts for the force constants and sums", "known_error": "In our tests of r²SCAN, 11 of 136 crystals with a measured structure had an imaginary mode, and in 7 crystals whose lowest mode was at 20i to 73i cm⁻¹, VASP's lay within 9 cm⁻¹ of it."}, "notes": ["Wavevectors q are in the reciprocal axes of the conventional cell.", "The remaining notes are on the crystal's structure and ground state.", "r²SCAN's large moments can open a gap in a chalcogenide or pnictide of Fe, Co or Ni that is really a metal, as FeSe is, though a real gap may also be over twice as wide.", "r²SCAN can choose the wrong magnetic order, or give one to a crystal that really has none.", "r²SCAN puts the magnetic metals Cr, Fe and Co too low in energy beside many of their compounds, so this crystal's energy above the hull may be too high."], "values": {"conductivity_W_per_m_K": null}, "structure": {"cell": {"a": 7.935, "c": 9.18}, "sites": [["Co", "9b", 0.1634, 0.8366, 0], ["V", "3a", 0, 0, 0.1851], ["Se", "3a", 0, 0, 0.9227], ["Se", "9b", 0.1651, 0.8349, 0.2605]], "relaxed_in": "r²SCAN", "starting_structure": "a calculated one from the Alexandria database"}, "ground_state": {"method": "r²SCAN", "program": "our DFT code", "energy_above_hull_meV_per_atom": 33, "magnetic_order": "antiferromagnetic"}, "notes_on_the_results": {"notes": ["No conductivity was calculated, since the Boltzmann equation needs every phonon to be real.", "There are imaginary modes at 1 of the 4 wavevectors that were calculated. The lowest calculated mode is 17i cm⁻¹ at q = (0, 0, 3/2). It has 52% of its kinetic energy on Co and 48% on Se, and moves the atoms mostly perpendicular to c. Co moves furthest. So the crystal would probably distort at 0 K, unless zero-point motion prevents it. Heat can make such a structure stable, which harmonic phonons can't show.", "The remaining notes are on the crystal's structure and ground state.", "The crystal's relaxation began in space group P-43m with 8 atoms in the primitive cell, and didn't keep that symmetry."]}, "run_times": {"this_property": ["Our DFT code, r²SCAN single point, 47 runs (spin-polarised): from 26 s (16 atoms, 6×6×6 k-mesh) to 3.9 min (32 atoms, 108 k-points) on 16 vCPUs, summing to 91 min.", "Our DFT code, PBEsol+U single point, 5 runs (16 atoms, spin-polarised): from 6 s (16 k-points, light settings) to 26 s (5×5×5 k-mesh) on 4 vCPUs (AMD EPYC), summing to 63 s.", "Our DFT code, PBEsol+U search for the lowest filling of the orbitals, 2 runs (16 atoms, 2×2×2 k-mesh, spin-polarised, light settings): 8 to 49 s each on 4 vCPUs (AMD EPYC).", "Our DFT code, PBEsol+U relaxation (16 atoms, 3×3×3 k-mesh, spin-polarised, 6 steps): 22 s on 4 vCPUs (AMD EPYC).", "Our DFT code, PBEsol+U single point with band energies, 3 runs (16 atoms, 5×5×5 k-mesh, spin-polarised): from 13 s (bands at 15 k-points) to 25 s (bands at 32 k-points) on 16 vCPUs (AMD EPYC), summing to 63 s.", "Our DFT code, PBEsol+U DFPT permittivity and Born charges with their ground state (16 atoms, 4×4×4 k-mesh, 6×6×6 k-mesh for the field's response in a reduced basis, spin-polarised): 4.9 min on 16 vCPUs (AMD EPYC).", "phonopy, phonon spectrum and thermal properties from given force constants (8 atoms): 2 s on 4 vCPUs (AMD EPYC).", "phonopy, phonon density of states from given force constants (8 atoms): 2 s on 4 vCPUs (AMD EPYC).", "Together these used 26 vCPU-hours."]}}